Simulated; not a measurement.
{"formula": "NpBr2F", "space_group": "R3m", "property": "relaxed structure and formation energy", "method": {"name": "r²SCAN+rVV10", "program": "dft", "known_error": "On compounds of Pa to Cm in our tests, with or without rVV10, it missed over 50 measured formation enthalpies by 0.07 to 0.08 eV per atom and 147 volumes by 2.2% on average."}, "notes": ["A learned potential took the relaxation's first steps, and DFT finished it. No distortion of lower symmetry was looked for, except any that an order of spins or orbitals brings, so the crystal may be unstable against one.", "The values with spin–orbit coupling rest on a further run, with no atom moved and the spins started along c. All the others leave it out. With Pa to Cm we haven't tested the coupling's effect on the formation energy against measurement, and it can differ much between functionals and between programs.", "The hull is built from a list of measured and predicted phases of these elements, in the same method. Most of those were relaxed by a learned potential and then loosely by DFT, which in a few left the potential's cell as it was.", "In our tests the cohesive energies of Th to Cm missed by up to 1 eV per atom.", "A label such as Br1 counts that element's sites, in the structure's order.", "The formation energy is relative to α-Np, solid Br₂ and F₂ molecules.", "Our list of phases has no other structure of this formula, so none was compared.", "A partly filled 5f shell has several states in r²SCAN, and a calculation can end in one that is up to 0.1 eV per atom above the lowest, with another gap and another ranking of the magnetic orders.", "The moments on neptunium are the spins alone, without the orbital moment, which opposes the spin and is usually as large or larger. The real moments on neptunium, and their order, may be quite different, or they may vanish.", "Neptunium has no stable isotope, so this crystal is radioactive.", "With spin–orbit coupling a gap in r²SCAN+rVV10 is usually too narrow, so it needn't be nearer the real one than the gap without.", "r²SCAN+rVV10 can choose the wrong magnetic order, or give one to a crystal that really has none."], "caution": "Some of these results are doubtful; see the notes after them.", "structure": {"cell": {"a": 4.145, "c": 20.914}, "sites": [["Np", "3a", 0, 0, 0], ["Br", "3a", 0, 0, 0.2407], ["Br", "3a", 0, 0, 0.4269], ["F", "3a", 0, 0, 0.6682]], "relaxed_in": "r²SCAN+rVV10", "before_relaxation": {"source": "a calculated one from the Alexandria database", "space_group": "R3m", "cell": {"a": 4.165, "c": 22.795}, "sites": [["Np", "3a", 0, 0, 0], ["Br", "3a", 0, 0, 0.247], ["Br", "3a", 0, 0, 0.4186], ["F", "3a", 0, 0, 0.6653]]}}, "values": {"formation_energy_eV_per_atom": -2.715, "energy_above_hull_meV_per_atom": 0, "cohesive_energy_eV_per_atom": 4.91, "band_gap_eV": 1.84, "gap_is_direct": false, "least_direct_gap_eV": 1.89, "density_g_per_cm3": 6.66, "volume_Å3_per_atom": 25.93, "magnetic_order": "ferromagnetic", "kind_of_order_is_decided_in_this_method": false, "net_moment_μB_per_formula_unit": 4.0, "formation_energy_with_spin_orbit_eV_per_atom": -2.65, "band_gap_with_spin_orbit_eV": 1.66, "dimensions_of_bonding": 2, "is_polar": true, "nearest_neighbours_Å": {"Np–F": 2.39, "Br–F": 3.07, "Np–Br": 3.08}, "neighbours": {"Np": "3 F at 2.39 Å and 6 Br (3 at 3.08 and 3 at 3.09 Å)", "Br1": "3 Np at 3.08 Å", "Br2": "3 F at 3.07 Å and 3 Np at 3.09 Å", "F": "3 Np at 2.39 Å"}, "lowest_mixture_of_other_formulas": [{"formula": "NpBr3", "space_group": "P6_3/m", "share_of_atoms": 0.667, "formation_energy_eV_per_atom": -1.952, "structure_is_from": "the Materials Project"}, {"formula": "NpF3", "space_group": "P6_3cm", "share_of_atoms": 0.333, "formation_energy_eV_per_atom": -4.224, "structure_is_by_analogy": true}], "energy_above_that_mixture_meV_per_atom": -5}, "notes_on_the_results": {"notes": ["Through its 6 Br and 3 F, Np shares faces with 6 Np.", "The strongest bonds, judged by their lengths, form layers, and the shortest contact between those is Br–Br at 3.90 Å.", "The magnetic order is undecided, since the lowest states are too close to rank with confidence.", "The band gap is indirect, from Γ to a point near k = (0, 0.23, 1.07). Both edges of the gap belong to the majority spin. The least direct gap within one spin lies at a point near k = (0.1, 0, 0). r²SCAN puts the filled 5f levels of neptunium too high and the empty ones too low, so the real gap may be much wider than r²SCAN's, as it was by 1.5 to 2 eV in our tests of three dioxides. Here k is in the reciprocal axes of the conventional cell."]}, "run_times": {"relaxation_and_ground_state": ["The learned potential PET-OMat, first guess at the structure, which DFT may not use (4 atoms): 8 s on 4 vCPUs (AMD EPYC).", "r²SCAN+rVV10 single point, 14 runs (spin-polarised): from 22 s (4 atoms, 98 k-points, light settings) to 86 s (8 atoms, 100 k-points, light settings) on 4 vCPUs (Intel Xeon), summing to 10 min.", "r²SCAN+rVV10 single point (16 atoms, 64 k-points, spin-polarised, light settings): 47 s on 16 vCPUs (Intel Xeon).", "r²SCAN+rVV10 relaxation, 2 runs (4 atoms, spin-polarised): 80 s (108 k-points, 2 steps) and 1.7 min (100 k-points, 10 steps) on 4 vCPUs.", "r²SCAN+rVV10 relaxation, 3 runs (spin-polarised, 2 steps): from 21 s (8 atoms, 196 k-points) to 3.2 min (16 atoms, 96 k-points) on 16 vCPUs, summing to 4.1 min.", "r²SCAN+rVV10 single point with band energies, 3 runs (4 atoms, spin-polarised): from 48 s (64 k-points, bands at 15 k-points) to 2.0 min (392 k-points, bands at 69 k-points) on 4 vCPUs (Intel Xeon), summing to 4.2 min.", "r²SCAN+rVV10+SOC single point with band energies (4 atoms, 64 k-points, bands at 15 k-points): 90 s on 4 vCPUs (Intel Xeon).", "r²SCAN+rVV10+SOC single point with band energies (4 atoms, 64 k-points, with a search for the band edges over many further k-points): 54 s on 16 vCPUs (Intel Xeon).", "Together these used 2.8 vCPU-hours."]}}